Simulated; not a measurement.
{"series": "H beside an impurity on one Si site of Si (at Si97) in a stack of Si₂N₂O on Si(001), by the impurity", "what_changes": "the impurity", "about": "These values are gathered from the members' own records, and the series may have further members that aren't given here. A pair of members is compared in the methods that have both. The methods disagree on it if two put it in opposite orders, each by more than any stated margin, and it's otherwise too close to tell if one is within that margin. Signs are counted likewise. A percentage is null where the mean size is within the margin. Agreement between methods doesn't show that they're right.", "quantities": [{"quantity": "the binding energy against the free atoms or radicals, in eV, with the Fermi level at mid-gap in Si", "methods_and_checks": ["Plane-wave PAW DFT, with waves that fade out about a cutoff of 510 eV and end at 561, the one k-point (¼, ¼, ¼) and 0.01 eV of Gaussian smearing. The meta-GGA r²SCAN and the screened hybrid HSE06 each relaxed all the atoms, at a fixed lattice. The learned potential PET-MAD proposed the forms. Each defect is in its lowest held charge, and a group such as OH is whole unless a note says otherwise. A layer's band edges are calculated apart, in the same functional on a k-mesh, and lined up by the potential at its inner atoms. They are the bulk material's, and lack a thin layer's confinement, though a monolayer's are those of the lone sheet. A crystal's have r²SCAN's shift from spin–orbit coupling, which nothing else has, and a glass's lie in the tails of its bands. Against 10 measured activation energies of H₂'s reaction with dangling bonds and of the H's loss, with zero-point terms, HSE06 was 0.35 eV off on average (16% of their size). That missed our marks, but beat predicting no change between like cases. The others' mean misses were: HISS 0.36 eV (17%), r²SCAN 0.39 eV (18%). At the Si and Ge of a channel, its barriers counted from H₂ in the gas were on average 0.33 eV too low (21%), and its energies to free an H atom 0.48 eV too high (18%). Some of the measured barriers count from H₂ dissolved in the oxide, which could move that first error by 0.1 eV (6%) either way. Those are all in Si, SiGe, SiC or SiO₂, and no other material's, passivant's or step's energy was checked. r²SCAN's anharmonic X–H stretches were on average 2.6% from 12 measured ones, some of them on free surfaces. That failed our check, as it did no better between like cases than predicting no change. Against 10 measured levels of dangling bonds at Si and SiC under SiO₂, HSE06 was 0.58 eV off on average (28% of the gap). That failed our check, as it did no better between like cases than predicting no change. On Si its +1/0 levels were on average 0.31 eV too low (28%), and its 0/−1 levels 0.13 eV too high (12%). On SiC those of a C adatom over a second-layer C, which may not be the measured centre, were 2.01 eV too high (62%). Against 46 measured levels of main-group defects in bulk crystals, placed in the middle of such stacks' channels, HSE06 gave a value for 43, and was 0.13 eV off on average (7% of the gap). That missed our marks, but beat predicting no change between like cases. Against 24 measured levels of transition metals placed likewise, HSE06 was 0.18 eV off on average (13% of the gap). That passed our check. Against 9 measured levels in insulators, which are less surely assigned, HSE06 gave a value for 7, and was 0.54 eV off on average (8% of the insulator's calculated gap), mostly too low. That missed our marks, but beat predicting no change between like cases. Against 36 measured valence offsets at insulators, HSE06 was 0.73 eV off on average (36% of their size), mostly too low. That missed our marks, but beat predicting no change between like cases. HSE06's isotropic hyperfine couplings were a median of 22% from 9 measured ones. That missed our marks, but beat predicting no change between like cases."], "members": [{"member": "N", "note": "At mid-gap HSE06 has the charge 0 when bare, and +1 with the passivant. ", "HSE06": 4.13, "HISS": 4.43, "r²SCAN": 4.03}, {"member": "P", "note": "At mid-gap HSE06 has the charge +1 when bare, and +1 with the passivant. This site's other passivants may count from the higher form, so their energies needn't compare with these. Bare: In HSE06's charge +1 the stack has rebonded well beyond the defect, and an atom over 5 Å away has moved by over 1 Å. Its energy and levels include that rearrangement. "}]}, {"quantity": "the energy that passivation takes up, in eV, with atoms exchanged with their elements and the Fermi level at mid-gap in Si", "methods_and_checks": ["Plane-wave PAW DFT, with waves that fade out about a cutoff of 510 eV and end at 561, the one k-point (¼, ¼, ¼) and 0.01 eV of Gaussian smearing. The meta-GGA r²SCAN and the screened hybrid HSE06 each relaxed all the atoms, at a fixed lattice. The learned potential PET-MAD proposed the forms. Each defect is in its lowest held charge, and a group such as OH is whole unless a note says otherwise. A layer's band edges are calculated apart, in the same functional on a k-mesh, and lined up by the potential at its inner atoms. They are the bulk material's, and lack a thin layer's confinement, though a monolayer's are those of the lone sheet. A crystal's have r²SCAN's shift from spin–orbit coupling, which nothing else has, and a glass's lie in the tails of its bands. Against 10 measured activation energies of H₂'s reaction with dangling bonds and of the H's loss, with zero-point terms, HSE06 was 0.35 eV off on average (16% of their size). That missed our marks, but beat predicting no change between like cases. The others' mean misses were: HISS 0.36 eV (17%), r²SCAN 0.39 eV (18%). At the Si and Ge of a channel, its barriers counted from H₂ in the gas were on average 0.33 eV too low (21%), and its energies to free an H atom 0.48 eV too high (18%). Some of the measured barriers count from H₂ dissolved in the oxide, which could move that first error by 0.1 eV (6%) either way. Those are all in Si, SiGe, SiC or SiO₂, and no other material's, passivant's or step's energy was checked. r²SCAN's anharmonic X–H stretches were on average 2.6% from 12 measured ones, some of them on free surfaces. That failed our check, as it did no better between like cases than predicting no change. Against 10 measured levels of dangling bonds at Si and SiC under SiO₂, HSE06 was 0.58 eV off on average (28% of the gap). That failed our check, as it did no better between like cases than predicting no change. On Si its +1/0 levels were on average 0.31 eV too low (28%), and its 0/−1 levels 0.13 eV too high (12%). On SiC those of a C adatom over a second-layer C, which may not be the measured centre, were 2.01 eV too high (62%). Against 46 measured levels of main-group defects in bulk crystals, placed in the middle of such stacks' channels, HSE06 gave a value for 43, and was 0.13 eV off on average (7% of the gap). That missed our marks, but beat predicting no change between like cases. Against 24 measured levels of transition metals placed likewise, HSE06 was 0.18 eV off on average (13% of the gap). That passed our check. Against 9 measured levels in insulators, which are less surely assigned, HSE06 gave a value for 7, and was 0.54 eV off on average (8% of the insulator's calculated gap), mostly too low. That missed our marks, but beat predicting no change between like cases. Against 36 measured valence offsets at insulators, HSE06 was 0.73 eV off on average (36% of their size), mostly too low. That missed our marks, but beat predicting no change between like cases. HSE06's isotropic hyperfine couplings were a median of 22% from 9 measured ones. That missed our marks, but beat predicting no change between like cases."], "members": [{"member": "N", "note": "At mid-gap HSE06 has the charge 0 when bare, and +1 with the passivant. "}, {"member": "P", "note": "At mid-gap HSE06 has the charge +1 when bare, and +1 with the passivant. This site's other passivants may count from the higher form, so their energies needn't compare with these. Bare: In HSE06's charge +1 the stack has rebonded well beyond the defect, and an atom over 5 Å away has moved by over 1 Å. Its energy and levels include that rearrangement. "}]}, {"quantity": "the level +2/+1 with the passivant, in eV over the valence edge of Si", "methods_and_checks": ["Plane-wave PAW DFT, with waves that fade out about a cutoff of 510 eV and end at 561, the one k-point (¼, ¼, ¼) and 0.01 eV of Gaussian smearing. The meta-GGA r²SCAN and the screened hybrid HSE06 each relaxed all the atoms, at a fixed lattice. The learned potential PET-MAD proposed the forms. Each defect is in its lowest held charge, and a group such as OH is whole unless a note says otherwise. A layer's band edges are calculated apart, in the same functional on a k-mesh, and lined up by the potential at its inner atoms. They are the bulk material's, and lack a thin layer's confinement, though a monolayer's are those of the lone sheet. A crystal's have r²SCAN's shift from spin–orbit coupling, which nothing else has, and a glass's lie in the tails of its bands. Against 10 measured activation energies of H₂'s reaction with dangling bonds and of the H's loss, with zero-point terms, HSE06 was 0.35 eV off on average (16% of their size). That missed our marks, but beat predicting no change between like cases. The others' mean misses were: HISS 0.36 eV (17%), r²SCAN 0.39 eV (18%). At the Si and Ge of a channel, its barriers counted from H₂ in the gas were on average 0.33 eV too low (21%), and its energies to free an H atom 0.48 eV too high (18%). Some of the measured barriers count from H₂ dissolved in the oxide, which could move that first error by 0.1 eV (6%) either way. Those are all in Si, SiGe, SiC or SiO₂, and no other material's, passivant's or step's energy was checked. r²SCAN's anharmonic X–H stretches were on average 2.6% from 12 measured ones, some of them on free surfaces. That failed our check, as it did no better between like cases than predicting no change. Against 10 measured levels of dangling bonds at Si and SiC under SiO₂, HSE06 was 0.58 eV off on average (28% of the gap). That failed our check, as it did no better between like cases than predicting no change. On Si its +1/0 levels were on average 0.31 eV too low (28%), and its 0/−1 levels 0.13 eV too high (12%). On SiC those of a C adatom over a second-layer C, which may not be the measured centre, were 2.01 eV too high (62%). Against 46 measured levels of main-group defects in bulk crystals, placed in the middle of such stacks' channels, HSE06 gave a value for 43, and was 0.13 eV off on average (7% of the gap). That missed our marks, but beat predicting no change between like cases. Against 24 measured levels of transition metals placed likewise, HSE06 was 0.18 eV off on average (13% of the gap). That passed our check. Against 9 measured levels in insulators, which are less surely assigned, HSE06 gave a value for 7, and was 0.54 eV off on average (8% of the insulator's calculated gap), mostly too low. That missed our marks, but beat predicting no change between like cases. Against 36 measured valence offsets at insulators, HSE06 was 0.73 eV off on average (36% of their size), mostly too low. That missed our marks, but beat predicting no change between like cases. HSE06's isotropic hyperfine couplings were a median of 22% from 9 measured ones. That missed our marks, but beat predicting no change between like cases."], "members": [{"member": "N", "HSE06": -0.08, "HISS": 0.02, "TASK": -0.36, "r²SCAN": -0.32}, {"member": "P", "note": "This site's other passivants may count from the higher form, so their energies needn't compare with these. Bare: In HSE06's charge +1 the stack has rebonded well beyond the defect, and an atom over 5 Å away has moved by over 1 Å. Its energy and levels include that rearrangement. ", "HSE06": 0.47, "HISS": 0.63, "TASK": 0.27, "r²SCAN": 0.17}], "agreement": {"margin": 0.05, "HISS against HSE06": {"on_each_member's_sign": {"agree": 1, "disagree": 0, "too_close_to_tell": 1}, "on_each_pair's_order": {"agree": 1, "disagree": 0}, "mean_difference": 0.13, "mean_absolute_difference_as_percent_of_the_mean_size": 47.3, "mean_absolute_difference_in_changes_between_members_as_percent_of_their_mean_size": 10.9}, "TASK against HSE06": {"on_each_member's_sign": {"agree": 2, "disagree": 0}, "on_each_pair's_order": {"agree": 1, "disagree": 0}, "mean_difference": -0.24, "mean_absolute_difference_as_percent_of_the_mean_size": 87.3, "mean_absolute_difference_in_changes_between_members_as_percent_of_their_mean_size": 14.5}, "r²SCAN against HSE06": {"on_each_member's_sign": {"agree": 2, "disagree": 0}, "on_each_pair's_order": {"agree": 1, "disagree": 0}, "mean_difference": -0.27, "mean_absolute_difference_as_percent_of_the_mean_size": 98.2, "mean_absolute_difference_in_changes_between_members_as_percent_of_their_mean_size": 10.9}}}, {"quantity": "the level +1/0 with the passivant, in eV over the valence edge of Si", "methods_and_checks": ["Plane-wave PAW DFT, with waves that fade out about a cutoff of 510 eV and end at 561, the one k-point (¼, ¼, ¼) and 0.01 eV of Gaussian smearing. The meta-GGA r²SCAN and the screened hybrid HSE06 each relaxed all the atoms, at a fixed lattice. The learned potential PET-MAD proposed the forms. Each defect is in its lowest held charge, and a group such as OH is whole unless a note says otherwise. A layer's band edges are calculated apart, in the same functional on a k-mesh, and lined up by the potential at its inner atoms. They are the bulk material's, and lack a thin layer's confinement, though a monolayer's are those of the lone sheet. A crystal's have r²SCAN's shift from spin–orbit coupling, which nothing else has, and a glass's lie in the tails of its bands. Against 10 measured activation energies of H₂'s reaction with dangling bonds and of the H's loss, with zero-point terms, HSE06 was 0.35 eV off on average (16% of their size). That missed our marks, but beat predicting no change between like cases. The others' mean misses were: HISS 0.36 eV (17%), r²SCAN 0.39 eV (18%). At the Si and Ge of a channel, its barriers counted from H₂ in the gas were on average 0.33 eV too low (21%), and its energies to free an H atom 0.48 eV too high (18%). Some of the measured barriers count from H₂ dissolved in the oxide, which could move that first error by 0.1 eV (6%) either way. Those are all in Si, SiGe, SiC or SiO₂, and no other material's, passivant's or step's energy was checked. r²SCAN's anharmonic X–H stretches were on average 2.6% from 12 measured ones, some of them on free surfaces. That failed our check, as it did no better between like cases than predicting no change. Against 10 measured levels of dangling bonds at Si and SiC under SiO₂, HSE06 was 0.58 eV off on average (28% of the gap). That failed our check, as it did no better between like cases than predicting no change. On Si its +1/0 levels were on average 0.31 eV too low (28%), and its 0/−1 levels 0.13 eV too high (12%). On SiC those of a C adatom over a second-layer C, which may not be the measured centre, were 2.01 eV too high (62%). Against 46 measured levels of main-group defects in bulk crystals, placed in the middle of such stacks' channels, HSE06 gave a value for 43, and was 0.13 eV off on average (7% of the gap). That missed our marks, but beat predicting no change between like cases. Against 24 measured levels of transition metals placed likewise, HSE06 was 0.18 eV off on average (13% of the gap). That passed our check. Against 9 measured levels in insulators, which are less surely assigned, HSE06 gave a value for 7, and was 0.54 eV off on average (8% of the insulator's calculated gap), mostly too low. That missed our marks, but beat predicting no change between like cases. Against 36 measured valence offsets at insulators, HSE06 was 0.73 eV off on average (36% of their size), mostly too low. That missed our marks, but beat predicting no change between like cases. HSE06's isotropic hyperfine couplings were a median of 22% from 9 measured ones. That missed our marks, but beat predicting no change between like cases."], "members": [{"member": "N", "HSE06": 0.81, "HISS": 1.12, "TASK": 0.67, "r²SCAN": 0.59}, {"member": "P", "note": "This site's other passivants may count from the higher form, so their energies needn't compare with these. Bare: In HSE06's charge +1 the stack has rebonded well beyond the defect, and an atom over 5 Å away has moved by over 1 Å. Its energy and levels include that rearrangement. ", "HSE06": 1.18, "HISS": 1.48, "TASK": 1.06, "r²SCAN": 0.89}], "agreement": {"margin": 0.05, "HISS against HSE06": {"on_each_member's_sign": {"agree": 2, "disagree": 0}, "on_each_pair's_order": {"agree": 1, "disagree": 0}, "mean_difference": 0.305, "mean_absolute_difference_as_percent_of_the_mean_size": 30.7, "mean_absolute_difference_in_changes_between_members_as_percent_of_their_mean_size": 2.7}, "TASK against HSE06": {"on_each_member's_sign": {"agree": 2, "disagree": 0}, "on_each_pair's_order": {"agree": 1, "disagree": 0}, "mean_difference": -0.13, "mean_absolute_difference_as_percent_of_the_mean_size": 13.1, "mean_absolute_difference_in_changes_between_members_as_percent_of_their_mean_size": 5.4}, "r²SCAN against HSE06": {"on_each_member's_sign": {"agree": 2, "disagree": 0}, "on_each_pair's_order": {"agree": 1, "disagree": 0}, "mean_difference": -0.255, "mean_absolute_difference_as_percent_of_the_mean_size": 25.6, "mean_absolute_difference_in_changes_between_members_as_percent_of_their_mean_size": 18.9}}}]}